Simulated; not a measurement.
{"formula": "C16H16CoN2O4", "space_group": "P-1", "property": "relaxed structure and formation energy", "method": {"name": "r²SCAN+rVV10", "program": "dft", "known_error": "On molecular and organic crystals with hydrogen in our tests, none with a Hubbard U, it put 14 formation energies 0.1 eV per atom below their measured enthalpies, and made volumes 5% too small, on average. Its competing phases and elements may have used any of our builds. Put on one zero, their energies agreed within 0.13 meV per atom in nine of ten, but about one magnetic run in fifty ended in another state."}, "notes": ["The hull is built from a list of measured and predicted phases of these elements, in the same method. Most of those were relaxed by a learned potential and then loosely by DFT, which in a few left the potential's cell as it was.", "In our tests the cohesive energies of 22 transition metals missed by 0.4 eV per atom on average, and a compound carries its elements' errors in proportion.", "The formation energy leaves out zero-point energy, which matters with so much hydrogen.", "An organic compound can lie far above the hull and still keep, since its bonds change only over high barriers.", "The groups are judged by their atoms' distances, and leave out bonds to metals.", "A label such as N1 counts that element's sites, in the structure's order.", "The formation energy is relative to N₂ molecules, H₂ molecules, ferromagnetic fcc Co (lower in r²SCAN+rVV10 than its usual form), graphite and O₂ molecules.", "Our list of phases has no other structure of this formula, so none was compared.", "Its gap is called direct or indirect in the zone of the magnetic cell, which is twice as large as the crystal's primitive cell and folds its bands.", "Without a U, the gap in r²SCAN+rVV10 of a compound with moments on an open d shell can be several times too narrow.", "r²SCAN+rVV10 can choose the wrong magnetic order, or give one to a crystal that really has none."], "values": {"formation_energy_eV_per_atom": -0.264, "energy_above_hull_meV_per_atom": 158, "cohesive_energy_eV_per_atom": 5.05, "band_gap_eV": 1.25, "gap_is_direct": true, "least_direct_gap_eV": 1.25, "density_g_per_cm3": 1.72, "volume_Å3_per_atom": 8.91, "magnetic_order": "antiferromagnetic", "kind_of_order_is_decided_in_this_method": true, "net_moment_μB_per_formula_unit": 0.0, "covalent_groups_of_non_metals_per_formula_unit": {"C10H8N2": 1, "C6H8O4": 1}, "dimensions_of_bonding": 2, "is_polar": false, "nearest_neighbours_Å": {"H–C": 1.08, "C–O": 1.26, "N–C": 1.34, "C–C": 1.38, "Co–O": 2.02}, "neighbours": {"N1 and N2": "2 C at 1.34 Å (117° apart) and 1 Co at 2.10 to 2.12 Å", "H1, H2, H3, H4, H5, H6, H7, H8, H9, H10, H11, H12, H13, H14, H15 and H16": "1 C at 1.08 to 1.10 Å", "Co": "4 O (3 at 2.02 to 2.07 and 1 at 2.33 Å) and 2 N at 2.10 and 2.12 Å", "C1, C2, C9 and C10": "1 H at 1.08 Å and 2 C at 1.38 to 1.40 Å (C–C–C 119 to 120°)", "C3, C4, C8 and C11": "1 H at 1.08 Å, 1 N at 1.34 Å and 1 C at 1.38 Å (N–C–C 123 to 124°)", "C5 and C6": "3 C at 1.40 to 1.47 Å", "C7 and C14": "2 O at 1.26 to 1.27 Å (120 to 125° apart) and 1 C at 1.51 to 1.52 Å", "C12 and C15": "2 H at 1.09 to 1.10 Å (105 to 109° apart) and 2 C at 1.51 to 1.54 Å (C–C–C 112 to 117°)", "C13": "1 H at 1.09 Å and 3 C (1 at 1.52, 1 at 1.53 and 1 at 1.54 Å)", "C16": "3 H at 1.09 Å and 1 C at 1.52 Å", "O1, O2 and O4": "1 C at 1.26 to 1.27 Å and 1 Co at 2.02 to 2.07 Å (C–O–Co 96 to 140°)", "O3": "1 C at 1.26 Å and 1 Co at 2.33 Å (C–O–Co 84°)"}, "shortest_distances_of_other_pairs_Å": {"Co–C": 2.54, "Co–Co": 3.92}, "lowest_mixture_of_other_formulas": [{"formula": "C", "share_of_atoms": 0.397}, {"formula": "NH3·H2O", "space_group": "Pbca", "share_of_atoms": 0.359, "formation_energy_eV_per_atom": -0.675}, {"formula": "H2O", "space_group": "R-3", "share_of_atoms": 0.154, "formation_energy_eV_per_atom": -1.067, "structure_is_from": "the Materials Project"}, {"formula": "CH4", "space_group": "I-43m", "share_of_atoms": 0.064, "formation_energy_eV_per_atom": -0.258, "structure_is_from": "the Materials Project"}, {"formula": "Co", "share_of_atoms": 0.026}], "energy_above_that_mixture_meV_per_atom": 158}, "structure": {"cell": {"a": 7.815, "b": 9.339, "c": 10.459, "alpha": 110.61, "beta": 92.48, "gamma": 101.41}, "sites": [["N", "2i", 0.1417, 0.1723, 0.3247], ["N", "2i", 0.159, 0.7922, 0.9628], ["H", "2i", 0.0436, 0.9666, 0.6099], ["H", "2i", 0.0332, 0.3611, -0.0091], ["H", "2i", 0.0583, 0.7597, 0.3891], ["H", "2i", 0.0562, 0.5823, 0.2106], ["H", "2i", 0.2556, 0.2544, 0.7216], ["H", "2i", 0.325, 0.3293, 0.2765], ["H", "2i", 0.3293, 0.5531, 0.4919], ["H", "2i", 0.355, 0.7196, 0.6771], ["H", "2i", 0.3603, 0.9202, 0.8977], ["H", "2i", 0.3341, 0.0079, 0.6498], ["H", "2i", 0.354, 0.5832, 0.2027], ["H", "2i", 0.3673, 0.3883, 0.9738], ["H", "2i", 0.464, 0.123, 0.5702], ["H", "2i", 0.491, 0.5995, 0.3481], ["H", "2i", 0.5048, 0.2582, 0.9563], ["H", "2i", 0.4687, 0.5126, 0.818], ["Co", "2i", 0.1594, 0.9853, 0.1424], ["C", "2i", 0.037, 0.5276, 0.8073], ["C", "2i", 0.0299, 0.2687, 0.5416], ["C", "2i", 0.0369, 0.151, 0.4177], ["C", "2i", 0.0487, 0.6514, 0.931], ["C", "2i", 0.1378, 0.4188, 0.5744], ["C", "2i", 0.144, 0.547, 0.7077], ["C", "2i", 0.2294, 0.1603, 0.9388], ["C", "2i", 0.2433, 0.316, 0.3544], ["C", "2i", 0.2444, 0.4402, 0.4756], ["C", "2i", 0.2618, 0.6926, 0.7434], ["C", "2i", 0.2658, 0.8094, 0.8699], ["C", "2i", 0.3818, 0.2702, 0.9114], ["C", "2i", 0.3887, 0.2601, 0.763], ["C", "2i", 0.397, 0.9181, 0.2695], ["C", "2i", 0.4409, 0.1106, 0.6686], ["C", "2i", 0.4895, 0.5935, 0.242], ["O", "2i", 0.0968, 0.0986, 0.8493], ["O", "2i", 0.243, 0.1455, 0.0539], ["O", "2i", 0.245, 0.8354, 0.2596], ["O", "2i", 0.4193, 0.0271, 0.2216]], "relaxed_in": "r²SCAN+rVV10", "before_relaxation": {"source": "a measured one from the Crystallography Open Database", "space_group": "P-1", "cell": {"a": 8.072, "b": 9.557, "c": 10.5, "alpha": 110.67, "beta": 91.68, "gamma": 103.01}, "sites": [["N", "2i", 0.1441, 0.1702, 0.3257], ["N", "2i", 0.1538, 0.784, 0.9582], ["H", "2i", 0.0309, 0.9494, 0.5995], ["H", "2i", 0.0331, 0.3705, 0.0123], ["H", "2i", 0.0418, 0.7545, 0.3969], ["H", "2i", 0.0466, 0.5726, 0.2161], ["H", "2i", 0.2802, 0.2446, 0.722], ["H", "2i", 0.3165, 0.33, 0.2906], ["H", "2i", 0.3189, 0.5331, 0.4915], ["H", "2i", 0.3412, 0.7039, 0.6834], ["H", "2i", 0.3446, 0.8967, 0.8909], ["H", "2i", 0.3472, 0.0104, 0.6678], ["H", "2i", 0.3661, 0.6, 0.198], ["H", "2i", 0.3787, 0.3707, 0.9678], ["H", "2i", 0.4593, 0.1012, 0.5849], ["H", "2i", 0.4717, 0.6202, 0.3374], ["H", "2i", 0.4803, 0.2408, 0.9485], ["H", "2i", 0.4812, 0.4828, 0.807], ["Co", "2i", 0.1556, 0.9808, 0.1416], ["C", "2i", 0.0344, 0.5233, 0.8024], ["C", "2i", 0.0348, 0.2662, 0.5413], ["C", "2i", 0.0417, 0.1506, 0.4194], ["C", "2i", 0.0434, 0.645, 0.9241], ["C", "2i", 0.1407, 0.4136, 0.5734], ["C", "2i", 0.1453, 0.5417, 0.7062], ["C", "2i", 0.2191, 0.157, 0.9361], ["C", "2i", 0.2434, 0.312, 0.3555], ["C", "2i", 0.2454, 0.4343, 0.4756], ["C", "2i", 0.2615, 0.6852, 0.744], ["C", "2i", 0.2624, 0.8006, 0.8682], ["C", "2i", 0.3779, 0.2624, 0.9127], ["C", "2i", 0.3948, 0.2484, 0.7639], ["C", "2i", 0.3958, 0.922, 0.2628], ["C", "2i", 0.4434, 0.1, 0.6777], ["C", "2i", 0.4792, 0.6096, 0.2416], ["O", "2i", 0.0928, 0.1074, 0.8464], ["O", "2i", 0.2244, 0.135, 0.0469], ["O", "2i", 0.2487, 0.8512, 0.2724], ["O", "2i", 0.414, 0.014, 0.1994]]}}, "measured": ["Measured at 173 K: a = 8.072 Å, b = 9.557 Å, c = 10.500 Å, α = 110.67°, β = 91.68° and γ = 103.01° (Nettleman et al., Journal of Solid State Chemistry, 2010; COD 1563720). The relaxed volume is 5.2% smaller. In the measured cell, the relaxed fractional coordinates put every atom but H within 0.22 Å of its measured place, and every H within 0.33 Å. A measured place of H is often rough, above all where it was found with X-rays, which hardly see H and put it too near the atom that it is bonded to."], "notes_on_the_results": {"notes": ["DFT reaches this structure both by itself and after a learned potential has taken the relaxation's first steps. No distortion of lower symmetry was looked for, except any that an order of spins or orbitals brings, so the crystal may be unstable against one.", "Its volume ends 5% smaller than in the measured structure from which it began. The calculation leaves out thermal and zero-point expansion.", "The strongest bonds, judged by their lengths, form layers, and the shortest contact between those is H–H at 2.11 Å. Between atoms other than H it is C–O at 3.30 Å."]}, "run_times": {"relaxation_and_ground_state": ["The learned potential PET-OMat, first guess at the structure, which DFT may not use (78 atoms): 59 s on 4 vCPUs (AMD EPYC).", "r²SCAN+rVV10 single point, 25 runs: from 10 s (78 atoms, 12 k-points, light settings) to 56 s (78 atoms, 12 k-points, spin-polarised) on 16 vCPUs (AMD EPYC), summing to 8.8 min.", "r²SCAN+rVV10 relaxation, 6 runs (spin-polarised): from 75 s (78 atoms, 64 k-points, 2 steps) to 3.2 min (156 atoms, 32 k-points, 5 steps) on 16 vCPUs, summing to 11 min.", "r²SCAN+rVV10 single point with band energies, 2 runs (156 atoms, 32 k-points, spin-polarised): 2.1 min (bands at 37 k-points) and 4.1 min (bands at 52 k-points) on 16 vCPUs (AMD EPYC).", "Together these used 7.0 vCPU-hours."]}}